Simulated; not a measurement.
{"formula": "Na2MgZn2Se4", "space_group": "C2/m", "property": "refractive index and optical absorption", "method": {"name": "r²SCAN by independent particles, moved to HSE06's gap, without excitons, local fields, phonons or spin–orbit coupling", "program": "dft", "known_error": "In our tests on 54 crystals with direct gaps over 1.2 eV, it missed the refractive index measured below the gap by 3% on average, while Abbe numbers were about a quarter too high, and absorption near the edge was often only half the measured."}, "notes": ["The onsets share the error of HSE06's gap. In our tests on 150 semiconductors to which it gave 1 to 4 eV, HSE06 missed the measured gap by 0.3 eV on average, and was up to about 1 eV too narrow in ionic ones.", "The remaining notes are on the crystal's structure and ground state.", "The gap in r²SCAN is typically 20 to 30% too narrow, by our tests."], "structure": {"cell": {"a": 15.253, "b": 3.904, "c": 7.556, "beta": 114.66}, "sites": [["Na", "4i", 0.1193, 0, 0.5414], ["Mg", "2a", 0, 0, 0], ["Zn", "4i", 0.3277, 0, 0.0207], ["Se", "4i", 0.2187, 0, 0.2033], ["Se", "4i", 0.4937, 0, 0.2418]], "relaxed_in": "r²SCAN", "starting_structure": "a calculated one from the Alexandria database"}, "values": {"refractive_index_at_long_wavelengths": 2.31, "electronic_permittivity": 5.34, "refractive_index_at_589_nm": 2.45, "refractive_index_at_589_nm_by_polarisation": {"perpendicular to the ab plane": 2.4, "along b": 2.45, "along a": 2.5}, "birefringence_at_long_wavelengths": 0.072, "birefringence_at_589_nm": 0.1, "abbe_number": null, "onset_of_direct_absorption_at_1_per_μm_eV": 2.73, "onset_above_band_gap_eV": 0.32, "onset_of_direct_absorption_at_10_per_μm_eV": 3.91, "direct_absorption_at_589_nm_per_μm": 0, "efficiency_of_an_ideal_solar_cell_0.5_μm_thick_by_direct_absorption_percent": 8.2}, "ground_state": {"method": "r²SCAN", "program": "dft", "energy_above_hull_meV_per_atom": 46, "magnetic_order": "none"}, "notes_on_the_results": {"notes": ["Every transition is moved up by 0.35 eV, which makes the least direct gap 2.55 eV, as in HSE06. The band gap in HSE06 is 2.42 eV, and without phonons nothing is absorbed between the two.", "The transition across r²SCAN's least direct gap, at Γ, is allowed: its Kane energy 2|p|²/m is 2.49 eV, as a mean over polarisations.", "Some polarisation reaches 1 per μm at 2.58 eV, and at 3.04 eV all of them do, a spread of 0.46 eV. The first polarisation lies at 32° from c and the last at 52° from c, 83° apart.", "Up to 10 eV, the mean ε₂, smoothed by 0.1 eV, has peaks of 9.1 at 5.7 eV and 9.7 at 7.0 eV.", "The mean index rises by 0.1433 from 656 to 486 nm, for an Abbe number of 10.1, which doesn't count, since the crystal absorbs at or near those wavelengths.", "Sunlight (AM1.5G) offers 7.2 mA/cm² above the band gap of 2.42 eV, of which a film 500 nm thick on a mirror, with no reflection at its front, absorbs 4.2 by direct transitions. With only the radiative loss of a perfect absorber with that gap, a film's efficiency would be 8.2%."]}, "run_times": {"this_property": ["HSE06 single point with band energies (9 atoms, 48 k-points, bands at 3 k-points): 24 s on 16 vCPUs (Intel Xeon).", "r²SCAN single point with independent-particle optics (9 atoms, 80 k-points, 97 bands, k·p interpolation between the k-points): 83 s on 4 vCPUs (Intel Xeon).", "r²SCAN single point with independent-particle optics (9 atoms, 80 k-points, 1 k-point for the optics, 16 empty bands): 28 s on 4 vCPUs (Intel Xeon).", "Together these used 14 vCPU-minutes."]}}